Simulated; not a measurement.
{"formula": "CePt2Al2", "space_group": "P4/nmm", "property": "electric field gradients and quadrupole couplings", "method": {"name": "r²SCAN", "program": "dft", "known_error": "In our tests on 74 crystals, none a known magnet or with a U, 83 quadrupole couplings lay typically 10% from the measured ones, but small ones can be far off, and in four salts with nearly degenerate d orbitals Fe's Mössbauer splittings were mostly 1.6 to 3 times too large."}, "notes": ["Spin–orbit coupling is left out, which can move the gradients at and beside Ce and Pt. In our tests it moved some heavy elements' by next to nothing, and Bi's in Bi₂Se₃ by over half.", "The gradients are those of the magnetic state, whose order, uneven filling of the orbitals or slight distortion can give a site a gradient or an asymmetry that the structure's symmetry forbids.", "The remaining notes are on the crystal's structure and ground state.", "r²SCAN leaves the 4f electron of trivalent Ce at the Fermi level, which can make an insulator a metal. A partly filled 4f shell has several states in r²SCAN, and a calculation can end in one that is up to 0.1 eV per atom above the lowest.", "r²SCAN can give a metal moments that are too large, or that the real one lacks, and can choose the wrong order."], "caution": "Some of these results are doubtful; see the notes after them.", "values": {"sites": null}, "structure": {"origin_choice": 2, "cell": {"a": 4.296, "c": 10.31}, "sites": [["Ce", "2c", 0.25, 0.25, 0.251], ["Pt", "2a", 0.75, 0.25, 0], ["Pt", "2c", 0.25, 0.25, 0.6332], ["Al", "2b", 0.75, 0.25, 0.5], ["Al", "2c", 0.25, 0.25, 0.8739]], "relaxed_in": "r²SCAN", "starting_structure": "a calculated one from the Open Quantum Materials Database"}, "ground_state": {"method": "r²SCAN", "program": "dft", "energy_above_hull_meV_per_atom": 0, "magnetic_order": "antiferromagnetic"}, "notes_on_the_results": {"notes": ["The gradients are for atoms at rest. Vzz is the tensor's principal value of largest size, in 10²¹ V/m², and η its asymmetry. A site's number counts its element's sites in the structure's order. None is given as a value, since a gradient at Pt didn't settle.", "At Pt1, Vzz = +2.83 along c and η = 0.01. A coarser mesh of k-points changes it by 14%.", "The gradient at Pt2 didn't settle, since its Vzz of about −0.55 changes by 0.54 on a coarser mesh of k-points.", "By Löwdin's projections, Pt1's d orbitals hold 9.03 electrons, and dxy + dx²−y² − (dxz + dyz)/2 − dz² is −0.04, with z along the axis of Vzz. These counts move charge from anions to cations, so they compare only between sites with like neighbours, and to about 0.03 electron. A positive imbalance makes Vzz more positive, but uneven p orbitals, which aren't counted, often outweigh it.", "Vzz at other sites: Ce +7.71, Al1 −0.30, Al2 −1.11. Vzz at Ce is unsure, since the f shell may be partly filled, and this calculation can't be relied on for which of its orbitals are filled.", "At another element's site that isn't called unsure, a coarser mesh of k-points may change the gradient by up to a quarter, or by 0.04 × 10²¹ V/m² where it is small."]}, "run_times": {"this_property": ["r²SCAN single point with electric field gradients, 2 runs (20 atoms, spin-polarised, 800 eV cutoff): 5.6 min (240 k-points) and 30 min (512 k-points) on 16 vCPUs.", "r²SCAN single point (20 atoms, 256 k-points, spin-polarised): 70 s on 16 vCPUs (AMD EPYC).", "Together these used 9.8 vCPU-hours."]}}